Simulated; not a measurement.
{"formula": "La5MgIr3O16", "space_group": "P-1", "property": "Bader charges", "method": {"name": "r²SCAN, with Bader's analysis of the density", "program": "our DFT code", "known_error": "In our tests on over 100 crystals, our DFT code's and VASP's mean charges of an element differed by 0.01 e in the median, and by about 0.3 e at most, in perchlorates, where our DFT code's match a calculation with all the electrons."}, "notes": ["Sites are numbered by element in the order of the structure's list, and are given only where an element's atoms differ by 0.05 e or more.", "A Bader charge is not an oxidation state: in a salt it's usually smaller, and in an alloy it also counts how the atoms share the space.", "Our own script averages the atoms' charges, and gives any maximum of the density on a bond between two like atoms of a non-metal or metalloid to those atoms.", "The values leave out spin–orbit coupling.", "The remaining notes are on the crystal's structure and ground state.", "r²SCAN can choose the wrong magnetic order, or give one to a crystal that really has none."], "caution": "The crystal's structure or ground state is in some doubt; see the notes after the results.", "values": {"mean_charges_e": {"La": 2.2, "Mg": 1.76, "Ir": 1.95, "O": -1.16}, "charges_of_unlike_sites_e": {"La1": 2.27, "La2": 2.17, "La3": 2.19, "O1": -1.09, "O2": -1.27, "O3": -1.14, "O4": -1.15, "O5": -1.29, "O6": -1.14, "O7": -0.98, "O8": -1.24}, "mean_basin_volumes_Å3": {"La": 17.6, "Mg": 4.5, "Ir": 10.8, "O": 12.2}}, "structure": {"cell": {"a": 5.665, "b": 5.68, "c": 9.987, "alpha": 93.99, "beta": 93.48, "gamma": 91.37}, "sites": [["La", "1a", 0, 0, 0], ["La", "2i", 0.0317, 0.5101, 0.7026], ["La", "2i", 0.4849, 0.9733, 0.2997], ["Mg", "1h", 0.5, 0.5, 0.5], ["Ir", "1b", 0, 0, 0.5], ["Ir", "2i", 0.4476, 0.4474, 0.1117], ["O", "2i", 0.071, 0.0726, 0.6866], ["O", "2i", 0.1961, 0.289, 0.4678], ["O", "2i", 0.2077, 0.6933, 0.1338], ["O", "2i", 0.2287, 0.2236, 0.178], ["O", "2i", 0.2915, 0.8017, 0.4986], ["O", "2i", 0.2988, 0.7842, 0.8652], ["O", "2i", 0.3187, 0.3112, 0.932], ["O", "2i", 0.4641, 0.461, 0.699]], "relaxed_in": "r²SCAN", "starting_structure": "a guess, made by putting other elements into another crystal's structure, and relaxing or resizing it with learned potentials"}, "ground_state": {"method": "r²SCAN", "program": "our DFT code", "energy_above_hull_meV_per_atom": 0, "magnetic_order": "antiferromagnetic"}, "notes_on_the_results": {"notes": ["The remaining notes are on the crystal's structure and ground state.", "Without a U, the gap in r²SCAN of a compound with moments on an open d shell can be several times too narrow.", "The ground state leaves out spin–orbit coupling, which is strong on Ir, and can change or remove the moments, and with them the order and any gap.", "By the formula's charges, its Ir has four 5d electrons, and in an octahedron spin–orbit coupling usually leaves such an ion with no moment (J = 0). So the real crystal may well have no moments on Ir, and no order of them. In our tests K₂OsBr₆ and Ba₂YIrO₆ kept their moments even with the coupling, though both are really non-magnetic (Warzanowski et al., doi:10.1103/PhysRevB.108.125120, 2023; and Hammerath et al., arXiv:1707.06027, 2017).", "A further run with spin–orbit coupling ended with markedly other moments than the ground state's, which may or may not be the coupling's doing."]}, "run_times": {"this_property": ["Our DFT code, r²SCAN single point with Bader charges (50 atoms, 192 k-points, spin-polarised): 9.9 min on 16 vCPUs (AMD EPYC)."]}}